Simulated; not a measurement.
{"formula": "CrBO3", "space_group": "R-3c", "property": "surface energy and band edges", "of": {"face": "(1 0 -1 4)", "termination": "O, with CrBO at 0.80 Å beneath it as cut"}, "method": {"name": "r²SCAN+U (U = 1 eV on Cr) on a slab, with HSE06 for the band edges that are marked so", "program": "dft", "known_error": "Magnets with a gap are untested, and on ten faces of other crystals ionisation energies were on average 0.8 eV too low in r²SCAN and 0.4 eV off in HSE06, and up to 1.7 and 1.1 too low. No slab in those tests had a U."}, "notes": ["The slab was started in the crystal's magnetic order, and no other was tried at the face.", "The band edges are the crystal's own, and leave out the face's states in the gap.", "The moments are sizes, for each element's outermost atoms, however deep those lie. Each is within a sphere whose radius is about 0.4 of its atom's shortest bond, so a change in that bond at the face changes the value by that alone.", "The cut breaks 12.2 Cr–O (2.00 Å) bonds per nm², for the two new faces together.", "With a U, the d or f electrons at a face may have several states, and no other was sought.", "The slab is bare and stoichiometric. A learned potential (PET-OMat) chose its cut and starting positions, from which r²SCAN+U relaxed it, with its middle held. A reconstruction may have been missed.", "The remaining notes are on the crystal's structure and ground state.", "In our tests on oxides, the gap in r²SCAN with a U missed measured ones by 0.5 eV on average, and was about as often too wide as too narrow.", "r²SCAN+U can choose the wrong magnetic order, or give one to a crystal that really has none."], "caution": "The crystal's structure or ground state is in some doubt; see the notes after the results.", "values": {"surface_energy_J_per_m2": 1.22, "ionisation_energy_eV": 6.91, "electron_affinity_eV": 4.2, "ionisation_energy_hse06_eV": 7.86, "electron_affinity_hse06_eV": 3.62, "gap_at_face_eV": 2.12, "filled_surface_states_above_valence_top_eV": 0.22, "empty_surface_states_below_conduction_bottom_eV": 0.37, "tensile_surface_stress_averaged_over_directions_N_per_m": 1.4, "outer_atoms_move_out_from_slab_middle_A": {"O": -0.04}, "moment_within_spheres_of_topmost_atoms_μB": {"Cr": 2.4}, "their_moment_within_spheres_in_the_crystal_μB": {"Cr": 2.49}}, "structure": {"cell": {"a": 4.585, "c": 14.305}, "sites": [["Cr", "6b", 0, 0, 0], ["B", "6a", 0, 0, 0.25], ["O", "18e", 0.3, 0, 0.25]], "relaxed_in": "r²SCAN+U (U = 1 eV on Cr)", "starting_structure": "a measured one from the Crystallography Open Database", "slab": {"atoms": 60, "thickness_A": 15.9, "surface_cell": {"a": 4.59, "b": 7.13, "gamma": 90.0}}}, "ground_state": {"method": "r²SCAN+U", "program": "dft", "energy_above_hull_meV_per_atom": 0, "magnetic_order": "ferromagnetic", "kind_of_order_is_decided_in_this_method": false}, "notes_on_the_results": {"notes": ["The remaining notes are on the crystal's structure and ground state.", "The magnetic order is undecided, since the lowest states are too close to rank with confidence.", "The gap depends on the order: in r²SCAN+U and on the same k-points, another state, with opposed spins and no net moment, has a gap that is 0.26 eV wider."]}, "run_times": {"this_property": ["The learned potential PET-OMat, first guess at the structure, which DFT may not use (10 atoms): 11 s on 4 vCPUs (AMD EPYC).", "The learned potential PET-OMat, screening and relaxations of candidate slabs, 3 runs (at most 96 atoms): from 86 s (1 face) to 4.0 min (13 faces) on 16 vCPUs (AMD EPYC), summing to 7.2 min.", "r²SCAN+U relaxation in a fixed cell, 6 runs (spin-polarised, cell with vacuum): from 20 s (30 atoms, 12 k-points, 5 steps) to 1.8 min (110 atoms, 8 k-points, 5 steps) on 16 vCPUs (AMD EPYC), summing to 4.6 min.", "r²SCAN+U single point, 8 runs (spin-polarised, cell with vacuum): from 12 s (30 atoms, 9 k-points) to 73 s (110 atoms, 10 k-points) on 16 vCPUs (AMD EPYC), summing to 4.2 min.", "r²SCAN+U single point, 4 runs (spin-polarised): from 11 s (10 atoms, 150 k-points) to 33 s (40 atoms, 6 k-points, cell with vacuum) on 4 vCPUs (AMD EPYC), summing to 69 s.", "r²SCAN+U single point with band energies, 3 runs (spin-polarised, cell with vacuum): from 58 s (60 atoms, 15 k-points, bands at 22 k-points) to 2.8 min (110 atoms, 10 k-points, bands at 18 k-points) on 16 vCPUs (AMD EPYC), summing to 5.1 min.", "r²SCAN+U single point with band energies (10 atoms, 108 k-points, bands at 1 k-point, spin-polarised): 7 s on 4 vCPUs (AMD EPYC).", "HSE06 single point with band energies (10 atoms, 108 k-points, bands at 2 k-points, spin-polarised): 25 s on 16 vCPUs (AMD EPYC).", "HSE06 single point, 3 runs (spin-polarised, cell with vacuum): from 83 s (30 atoms, 9 k-points) to 3.3 min (70 atoms, 6 k-points) on 16 vCPUs (AMD EPYC), summing to 6.3 min.", "Together these used 7.5 vCPU-hours.", "These runs were for 3 cuts of its faces together."]}}